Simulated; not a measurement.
{"formula": "CoIr3", "space_group": "Pmm2", "property": "a calculation that gave no result", "of": {"calculation": "magnetocrystalline anisotropy", "settings": {"functional": "r2SCAN", "self-consistent": false}}, "method": {"name": "magnetocrystalline anisotropy, for the crystal as relaxed in r²SCAN", "program": "dft"}, "notes": ["The remaining notes are on the crystal's structure and ground state.", "r²SCAN puts the magnetic metals Cr, Fe and Co too low in energy beside many of their compounds, so one that has been made can seem unstable, most of all where that element is among its competing phases.", "r²SCAN can give a metal moments that are too large, or that the real one lacks, and can choose the wrong order."], "caution": "The crystal's structure or ground state is in some doubt; see the notes after the results.", "structure": {"cell": {"a": 2.701, "b": 4.31, "c": 4.673}, "sites": [["Co", "1a", 0, 0, 0], ["Ir", "1b", 0, 0.5, 0.3283], ["Ir", "1c", 0.5, 0, 0.499], ["Ir", "1d", 0.5, 0.5, 0.8353]], "relaxed_in": "r²SCAN", "starting_structure": "a calculated one from the Alexandria database"}, "ground_state": {"method": "r²SCAN", "program": "dft", "energy_above_hull_meV_per_atom": 32, "magnetic_order": "ferromagnetic"}, "notes_on_the_results": {"notes": ["The anisotropy is not settled, since the finest k-mesh gives K = 1.63 MJ/m³, but only to within about 0.62. Spin–orbit coupling is added to the collinear state by second variation. In r²SCAN the spin moments within atomic spheres are Co 2.17, Ir1 0.22, Ir2 0.32, Ir3 0.47 μB. The net spin moment gives μ₀M = 0.65 T. The magnetic atoms are taken to be those of Co. The finest k-mesh has 23,814 points, with 43 empty bands and a smearing of 0.1 eV.", "The remaining notes are on the crystal's structure and ground state.", "Another structure of this formula, one built by analogy with a form of NiIr₃, in space group I4/mmm, lies 30 meV per atom below the crystal."]}, "run_times": {"this_calculation": ["r²SCAN single point with force-theorem magnetic anisotropy (4 atoms, 882 k-points, spin-polarised): 2.8 min on 4 vCPUs (Intel Xeon).", "r²SCAN single point with force-theorem magnetic anisotropy, 2 runs (4 atoms, 882 k-points, spin-polarised): 2.5 min (7,056-point k-mesh for the non-self-consistent bands) and 7.3 min (23,814-point k-mesh for the non-self-consistent bands) on 16 vCPUs (Intel Xeon).", "pymatgen, Ewald sums of magnetic dipoles: 1 s on 4 vCPUs (AMD EPYC).", "Together these used 2.8 vCPU-hours."]}}